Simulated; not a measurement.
{"formula": "Ni3IrSb8", "space_group": "P2/m", "property": "orbital make-up of the electronic states", "method": {"name": "r²SCAN, with Löwdin's projections of the states", "program": "our DFT code", "known_error": "In our tests on 61 crystals, our DFT code and VASP agreed within 0.05 eV on a centre and 1 point on a share nine times in ten, but another choice of orbitals often changes a share by 10 to 60% of itself, and typically moves a centre by 0.1 eV, or by 0.3 for an early metal's d and 0.7 for a metal's p."}, "notes": ["Our DFT code projects the states on free atoms' orbitals, made orthogonal by Löwdin's method, and our own script averages over energy, so counts and shares are approximate.", "A shell's centre is the mean energy of the middle 80% of its filled states, over all its element's atoms, and its marks are the means around their 10% and 90% points. Its count includes its share of the bonds, so a formally empty shell has one too.", "Energies are from the Fermi level, and states are counted down to −12 eV, or −17 for Sb 5s and Sb 5p. A shell may have gaps between its marks, so its centre is a mean and needn't be a level. Weight in a distant band can pull a mark far out, and the centre too.", "Densities of states are of both spins, and are converged to about 5%, except beside narrow peaks and in dips. Those at the Fermi level are averaged over about 0.1 eV, so beside a steep edge they take in its tail.", "The rest of the states lies in shells that aren't named, such as most elements' outer s, or in no orbital, as between the atoms. Most metals' empty p shells aren't projected on, so their neighbours' counts and shares take in part of that weight.", "These states are calculated without spin–orbit coupling, which would split Ir 5d and Sb 5p."], "structure": {"cell": {"a": 5.267, "b": 3.866, "c": 12.719, "beta": 90.06}, "sites": [["Ni", "1a", 0, 0, 0], ["Ni", "2n", 0.4993, 0.5, 0.2465], ["Ir", "1c", 0, 0, 0.5], ["Sb", "2m", 0.2177, 0, 0.8211], ["Sb", "2m", 0.22, 0, 0.3148], ["Sb", "2n", 0.2821, 0.5, 0.0682], ["Sb", "2n", 0.2931, 0.5, 0.5724]], "relaxed_in": "r²SCAN", "starting_structure": "a calculated one, made by putting other elements into a structure from the Materials Project or the Crystallography Open Database and relaxing it with the learned potential PET-OMat"}, "values": {"filled_shells": {"Ni 3d": {"electrons_per_atom": 8.9, "centre_eV": -2.53, "lower_mark_eV": -3.7, "upper_mark_eV": -1.7}, "Ir 5d": {"electrons_per_atom": 8.2, "centre_eV": -3.02, "lower_mark_eV": -5.4, "upper_mark_eV": -1.3}, "Sb 5s": {"electrons_per_atom": 1.7, "centre_eV": -9.51, "lower_mark_eV": -11.7, "upper_mark_eV": -4.7}, "Sb 5p": {"electrons_per_atom": 3.3, "centre_eV": -3.38, "lower_mark_eV": -7.2, "upper_mark_eV": -0.9}}, "states_at_the_fermi_level_per_eV_per_atom": 0.35, "mean_states_per_eV_per_atom_in_ranges_from_the_fermi_level": {"−1.5 to 0 eV": 0.49, "−0.3 to 0 eV": 0.29, "0 to 0.3 eV": 0.38, "0 to 1.5 eV": 0.41}, "shares_at_the_fermi_level_percent": {"Sb 5p": 56, "Ni 3d": 23, "Sb 5s": 9, "Ir 5d": 6, "the rest": 5}, "states_at_the_fermi_level_per_eV_per_atom_of_its_element": {"Ni 3d": 0.32, "Ir 5d": 0.26, "Sb 5s": 0.047, "Sb 5p": 0.29}}, "ground_state": {"method": "r²SCAN", "program": "our DFT code", "energy_above_hull_meV_per_atom": 29, "magnetic_order": "none"}, "notes_on_the_results": {"notes": ["Within 1.5 eV of the Fermi level the density of states, per eV and atom and averaged over about 0.1 eV, is highest (0.97) at the lower end of that range. Within 1.5 eV of the Fermi level it is lowest (0.26) at −0.35 eV."]}, "run_times": {"this_property": ["Our DFT code, r²SCAN single point with density of states (12 atoms, 189 k-points, 1,326-point k-mesh for the density of states): 61 s on 16 vCPUs (AMD EPYC)."]}}